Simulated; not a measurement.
{"formula": "NaHoSe2", "space_group": "R-3m", "property": "Seebeck coefficient against doping and temperature", "of": {"carriers": "holes"}, "method": {"name": "Boltzmann equation at a constant relaxation time, on HSE06's bands without spin–orbit coupling, as our own script fitted them to its levels and r²SCAN's", "program": "Our DFT code and BoltzTraP2 26.3.1", "known_error": "In our only tests with gaps over 1 eV in r²SCAN, on three oxides and TiCoSb, whose gaps reach 2.2 eV, it fell short of all 14 measured coefficients, typically by a third. Those tests were with spin–orbit coupling."}, "notes": ["BoltzTraP2 interpolated the bands from 271 k-points that symmetry leaves distinct, and misses further points near the edges by about 3 meV.", "Each mass is that of one parabolic band with as many holes and the same conductivity or Seebeck coefficient.", "The values without an axis are for grains of all orientations side by side.", "While one sign of carrier conducts, the coefficient depends on how the relaxation time changes with energy, and not on its length. The second set of values has scattering in proportion to the density of states, which in doped crystals missed measurements by more, nearly always falling short, and sometimes had the wrong sign.", "Doping only moves the Fermi level in the static crystal's bands, which is crude at 10²¹ per cm³. Phonon drag and polarons are left out, and whether the crystal can be so doped or so heated isn't calculated.", "The remaining notes are on the crystal's structure and ground state.", "Ho is calculated as trivalent, with its 4f electrons held in the core, so their moment and levels are left out. Its PAW file is pslibrary's, regenerated with an added f projector that was set by agreement with VASP.", "The gap in r²SCAN+rVV10 is usually too narrow, but the 4f levels that are left out, above all Pr's and Tb's, can really lie inside a wide gap, and make the real one narrower still."], "caution": "Some of these results are doubtful; see the notes after them.", "values": {"net_doping_per_cm3": [1e+18, 1e+19, 1e+20, 1e+21], "seebeck_coefficient_microvolt_per_K": {"300 K": [531, 335, 159, 69], "600 K": [650, 453, 264, 114], "900 K": [716, 518, 324, 150]}, "seebeck_coefficient_with_scattering_by_density_of_states_microvolt_per_K": {"300 K": [465, 270, 95, 47], "600 K": [567, 370, 182, 74], "900 K": [637, 439, 248, 102]}, "seebeck_coefficient_by_axis_microvolt_per_K": {"a": {"300 K": [530, 334, 156, 64], "600 K": [643, 446, 256, 110], "900 K": [710, 512, 318, 146]}, "c": {"300 K": [548, 353, 192, 92], "600 K": [706, 509, 319, 135], "900 K": [756, 558, 361, 164]}}, "conductivity_over_relaxation_time_1e18_per_ohm_m_s": {"300 K": [0.041, 0.41, 3.8, 28], "600 K": [0.034, 0.34, 3.3, 28], "900 K": [0.03, 0.3, 3.0, 27]}, "conductivity_over_relaxation_time_by_axis_1e18_per_ohm_m_s": {"a": {"300 K": [0.057, 0.57, 5.3, 35], "600 K": [0.045, 0.45, 4.3, 34], "900 K": [0.039, 0.39, 3.8, 33]}, "c": {"300 K": [0.01, 0.1, 0.97, 15], "600 K": [0.012, 0.12, 1.2, 15], "900 K": [0.013, 0.13, 1.3, 14]}}, "fermi_level_below_the_valence_band_top_eV": {"300 K": [-0.09, -0.03, 0.04, 0.19], "600 K": [-0.26, -0.14, -0.01, 0.17], "900 K": [-0.44, -0.26, -0.08, 0.15]}, "conductivity_mass_in_electron_masses": {"300 K": [0.68, 0.69, 0.74, 1.0], "600 K": [0.83, 0.83, 0.86, 1.0], "900 K": [0.94, 0.94, 0.95, 1.1]}, "seebeck_mass_in_electron_masses": {"300 K": [1.3, 1.4, 1.4, 2.4], "600 K": [1.7, 1.7, 1.8, 2.1], "900 K": [1.9, 1.9, 1.9, 2.0]}, "highest_power_factor_over_relaxation_time_1e10_W_per_m_K2_s": {"300 K": 13, "600 K": 37, "900 K": 60}, "doping_at_that_power_factor_per_cm3": {"300 K": 8e+20, "600 K": 8e+20, "900 K": 1e+21}, "seebeck_coefficient_at_that_power_factor_microvolt_per_K": {"300 K": 76, "600 K": 128, "900 K": 150}, "with_a_coefficient_of_at_least_100_microvolt_per_K": {"highest_power_factor_over_relaxation_time_1e10_W_per_m_K2_s": {"300 K": 11}, "doping_at_that_power_factor_per_cm3": {"300 K": 3e+20}, "seebeck_coefficient_at_that_power_factor_microvolt_per_K": {"300 K": 101}}, "gap_of_these_bands_eV": 2.64}, "structure": {"cell": {"a": 4.085, "c": 20.578}, "sites": [["Na", "3a", 0, 0, 0], ["Ho", "3b", 0, 0, 0.5], ["Se", "6c", 0, 0, 0.2439]], "relaxed_in": "r²SCAN+rVV10", "starting_structure": "a calculated one from the Materials Project"}, "ground_state": {"method": "r²SCAN+rVV10", "program": "our DFT code", "energy_above_hull_meV_per_atom": 0, "magnetic_order_without_4f_moments": "none"}, "notes_on_the_results": {"notes": ["The bands are r²SCAN's, corrected by a fit to HSE06's own levels at 58 k-points. Near the edges the fit misses a point that is left out of it by about 1 meV, on average.", "The bands have a gap of 2.64 eV, against a gap of 2.23 eV in r²SCAN. The 4f electrons of Ho are held in the core. That leaves out their moments, which would scatter the carriers, and their levels, which may lie in the gap and trap them.", "Within 0.3 eV of their top, the valence bands have maxima at Γ (one valley, shared by 2 bands) and at a point near k = (0.04, 0, 0.01) (one valley, 0.17 eV lower). Here k is in the reciprocal axes of the conventional cell. Valleys with a barrier of under 15 meV between them count as one.", "These bands leave out spin–orbit coupling, which our DFT code can't give with the PAW files that we made to hold 4f in the core. It would change the coefficient wherever it splits or moves a band's edge, and may well split the holes', which several bands share. In VASP's r²SCAN, the bands have a gap of 2.08 eV with it, and a gap of 2.24 eV without.", "The highest power factor is sought among the dopings of 10¹⁷ to 10²¹ per cm³ that give the coefficient the carriers' own sign, and leave the Fermi level within 0.5 eV of the gap. At 900 K it is still rising at one of those limits. At 300 K its coefficient is under 100 μV/K in size, so the carriers' own conduction of heat would leave a poor thermoelectric."]}, "run_times": {"this_property": ["Our DFT code, r²SCAN single point, 2 runs (4 atoms): 7 s (108 k-points) and 10 s (400 k-points) on 4 vCPUs (AMD EPYC).", "Our DFT code, r²SCAN single point with band energies, 6 runs (4 atoms, 108 k-points): from 6 s (bands at 68 k-points) to 11 s (bands at 122 k-points) on 4 vCPUs (AMD EPYC), summing to 47 s.", "Gaussian-process model of a hybrid's correction to the bands, 3 runs: 1 to 2 s each on 4 vCPUs (Intel Xeon), summing to 4 s.", "Our DFT code, HSE06 single point with band energies, 2 runs (4 atoms, 50 k-points, light settings): 40 s (bands at 20 k-points) and 73 s (bands at 28 k-points) on 16 vCPUs (AMD EPYC).", "BoltzTraP2, band interpolation and Boltzmann transport (4 atoms, 4 bands, 271 irreducible k-points): 7 s on 4 vCPUs (Intel Xeon).", "BoltzTraP2, band interpolation and search for valleys (4 atoms, 4 bands, 271 irreducible k-points): 5 s on 4 vCPUs (Intel Xeon).", "Together these used 35 vCPU-minutes."]}}